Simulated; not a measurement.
{"formula": "CoSc2IrO8", "space_group": "Cmmm", "property": "relaxed structure and formation energy", "method": {"name": "r²SCAN+U (U = 2.3 eV on Co)", "program": "dft", "known_error": "On oxides and halides with a U in our tests, it missed measured formation enthalpies by 0.03 eV per atom and volumes by 1% on average. Its competing phases and elements may have used any of our builds. Put on one zero, their energies agreed within 0.13 meV per atom in nine of ten, but about one magnetic run in fifty ended in another state."}, "notes": ["A learned potential took the relaxation's first steps, and DFT finished it. No distortion of lower symmetry was looked for, except any that an order of spins or orbitals brings, so the crystal may be unstable against one.", "The values with spin–orbit coupling rest on a further run, with no atom moved and the spins started along c. All the others leave it out.", "The hull is built from a list of measured and predicted phases of these elements, in the same method. Most of those were relaxed by a learned potential and then loosely by DFT, which in a few left the potential's cell as it was.", "The energies of the metals with a U, and of O₂, F₂ and Cl₂, each have a shift that is fitted to measured formation enthalpies.", "The states at the Fermi level are averaged over about 0.1 eV.", "A label such as O1 counts that element's sites, in the structure's order.", "Our list of phases has no other structure of this formula, so none was compared.", "The magnetic orders were compared without spin–orbit coupling, which is strong on Ir, and can change which is lowest.", "r²SCAN+U can choose the wrong magnetic order, or give one to a crystal that really has none."], "caution": "Some of these results are doubtful; see the notes after them.", "structure": {"cell": {"a": 6.407, "b": 6.72, "c": 6.303}, "sites": [["Co", "2a", 0, 0, 0], ["Sc", "4l", 0, 0.5, 0.2433], ["Ir", "2d", 0, 0, 0.5], ["O", "4g", 0.2845, 0, 0], ["O", "4h", 0.2931, 0, 0.5], ["O", "8n", 0, 0.1867, 0.2738]], "relaxed_in": "r²SCAN+U (U = 2.3 eV on Co)", "before_relaxation": {"source": "a calculated one from the Alexandria database", "space_group": "Cmmm", "cell": {"a": 6.466, "b": 6.794, "c": 6.361}, "sites": [["Co", "2a", 0, 0, 0], ["Sc", "4l", 0, 0.5, 0.243], ["Ir", "2d", 0, 0, 0.5], ["O", "4g", 0.2843, 0, 0], ["O", "4h", 0.2944, 0, 0.5], ["O", "8n", 0, 0.1869, 0.2725]]}}, "values": {"formation_energy_eV_per_atom": -2.078, "energy_above_hull_meV_per_atom": 95, "band_gap_eV": 0.0, "states_at_fermi_level_per_eV_per_atom": 0.26, "unenhanced_sommerfeld_coefficient_mJ_per_K2_per_mol_of_atoms": 0.62, "density_g_per_cm3": 5.74, "volume_Å3_per_atom": 11.31, "magnetic_order": "ferrimagnetic", "kind_of_order_is_decided_in_this_method": true, "net_moment_μB_per_formula_unit": 1.98, "formation_energy_with_spin_orbit_eV_per_atom": -2.086, "band_gap_with_spin_orbit_eV": 0.0, "states_at_fermi_level_with_spin_orbit_per_eV_per_atom": 0.32, "dimensions_of_bonding": 3, "is_polar": false, "nearest_neighbours_Å": {"Co–O": 1.82, "Ir–O": 1.88, "Sc–O": 2.06}, "neighbours": {"Co": "6 O (2 at 1.82 and 4 at 2.13 Å, the nearest two 180° apart) [CoO₆ octahedron, uneven bonds, angles 72 to 108°]", "Sc": "6 O (2 at 2.06, 2 at 2.09 and 2 at 2.11 Å) [ScO₆ octahedron, angles 79 to 99°]", "Ir": "6 O (2 at 1.88 and 4 at 1.90 Å) [IrO₆ octahedron, angles 83 to 97°]", "O1": "1 Co at 1.82 Å and 2 Sc at 2.06 Å", "O2": "1 Ir at 1.88 Å and 2 Sc at 2.09 Å", "O3": "1 Ir at 1.90 Å, 1 Sc at 2.11 Å and 1 Co at 2.13 Å"}, "shortest_distances_of_other_pairs_Å": {"Sc–Sc": 3.07, "Co–Ir": 3.15, "Co–Sc": 3.55, "Sc–Ir": 3.59}, "lowest_mixture_of_other_formulas": [{"formula": "CoIrO4", "space_group": "I4_1md", "share_of_atoms": 0.5, "formation_energy_eV_per_atom": -1.057, "structure_is_from": "Alexandria"}, {"formula": "Sc2O3", "space_group": "Ia-3", "share_of_atoms": 0.417, "formation_energy_eV_per_atom": -3.946, "structure_is_from": "the Materials Project"}, {"formula": "O2", "share_of_atoms": 0.083}], "energy_above_that_mixture_meV_per_atom": 95}, "notes_on_the_results": {"notes": ["Through its 6 O, Co shares edges with 2 Ir, and corners with 8 Sc. Through its 6 O, Sc shares edges with 2 Sc, and corners with 4 Co and 4 Ir. Through its 6 O, Ir shares edges with 2 Co, and corners with 8 Sc.", "The formation energy is relative to Co's fitted energy, hcp Sc (ferromagnetic in r²SCAN, unlike the real metal; the moments lower that metal by about 40 meV per Sc atom), fcc Ir and O₂'s fitted energy.", "Occupations of the d shells' natural orbitals, out of 1 for each spin, with U = 2.3 eV on Co: Co, majority 1.00 × 2, 0.99 × 2, 0.92 and minority 0.99, 0.43, 0.21, 0.17 × 2.", "The electrons with a U may settle in several states, and this is the lowest that a search found in this cell.", "It has no gap, as the valence and conduction bands overlap, by at least 0.28 eV.", "With spin–orbit coupling it has no gap, as the valence and conduction bands, of both spins together, overlap by at least 0.24 eV. Without it there is none, as they overlap by at least 0.24 eV. The two overlaps come from different k-points, so a change in them needn't all be the coupling's.", "The crystal comes out as a metal with its U, which suits insulators: a U favours moments, and an order of charges or orbitals that would open a gap can be missed."]}, "run_times": {"relaxation_and_ground_state": ["The learned potential PET-OMat, first guess at the structure, which DFT may not use (12 atoms): 9 s on 4 vCPUs (AMD EPYC).", "r²SCAN+U single point, 11 runs (12 atoms): from 10 s (36 k-points, spin-polarised, light settings) to 23 s (256 k-points, spin-polarised, light settings) on 4 vCPUs (AMD EPYC), summing to 3.0 min.", "r²SCAN+U single point, 12 runs (spin-polarised): from 11 s (24 atoms, 108 k-points, light settings) to 58 s (48 atoms, 160 k-points) on 16 vCPUs (AMD EPYC), summing to 5.1 min.", "r²SCAN+U search for the lowest filling of the orbitals, 2 runs (12 atoms, 32 k-points, spin-polarised, light settings): 13 to 52 s each on 4 vCPUs (AMD EPYC).", "r²SCAN+U relaxation, 5 runs: from 13 s (12 atoms, 300 k-points, 7 steps) to 49 s (48 atoms, 72 k-points, spin-polarised, 3 steps) on 16 vCPUs (AMD EPYC), summing to 2.5 min.", "r²SCAN+U single point (48 atoms, 48 k-points, spin-polarised, light settings): 88 s on 16 vCPUs (AMD EPYC).", "r²SCAN+U single point with band energies, 6 runs (12 atoms, 640 k-points, spin-polarised): from 12 s (bands at 7 k-points) to 27 s (bands at 445 k-points) on 16 vCPUs (AMD EPYC), summing to 1.9 min.", "r²SCAN+U single point with density of states (12 atoms, 245 k-points, 1,960-point k-mesh for the density of states, spin-polarised): 17 s on 16 vCPUs (AMD EPYC).", "r²SCAN+U+SOC single point with density of states (12 atoms, 245 k-points, 1,960-point k-mesh for the density of states): 59 s on 16 vCPUs (AMD EPYC).", "r²SCAN+U+SOC single point with band energies (12 atoms, 245 k-points, bands at 20 k-points): 25 s on 16 vCPUs (AMD EPYC).", "Together these used 3.7 vCPU-hours."]}}